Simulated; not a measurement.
{"formula": "Cu2CrTi3(PO4)6", "space_group": "P1", "property": "orbital make-up of the electronic states", "method": {"name": "r²SCAN+U (U = 3 eV on Cu, 1 eV on Cr and 1.4 eV on Ti), with Löwdin's projections of the states", "program": "our DFT code", "known_error": "In our tests on eleven compounds of Cr to Ni, VASP's U, which acts on other orbitals than our DFT code's, gave the d states 1 to 9 points more of the valence edge, in one made the lowest empty state another band's, and moved the d states' centre up by up to 0.4 eV and the anion's p down by up to 0.6 in the five where those were compared, while another choice of orbitals often changes a share by 10 to 60% of itself."}, "notes": ["Our DFT code projects the states on free atoms' orbitals, made orthogonal by Löwdin's method, and our own script averages over energy, so counts and shares are approximate.", "A shell's centre is the mean energy of the middle 80% of its filled states, over all its element's atoms, and its marks are the means around their 10% and 90% points. Its count includes its share of the bonds, so a formally empty shell has one too.", "What a shell has below the lowest energy that is counted, as in the 2s bands of N, O and F, is left out, so its count can be short.", "Energies are from the Fermi level, and states are counted down to −12 eV. A shell may have gaps between its marks, so its centre is a mean and needn't be a level. Weight in a distant band can pull a mark far out, and the centre too.", "The U lowers the filled states of the shell that it acts on and raises the empty ones, so these figures depend on its size.", "Densities of states are of both spins, and are converged to about 5%, except beside narrow peaks and in dips. Those at the Fermi level are averaged over about 0.1 eV, so beside a steep edge they take in its tail.", "The rest of the states lies in shells that aren't named, such as most elements' outer s, or in no orbital, as between the atoms. Most metals' empty p shells aren't projected on, so their neighbours' counts and shares take in part of that weight.", "The remaining notes are on the crystal's structure and ground state.", "r²SCAN+U can choose the wrong magnetic order, or give one to a crystal that really has none.", "With a U, an order of the d orbitals can distort a crystal far more than it really does."], "caution": "The crystal's structure or ground state is in some doubt; see the notes after the results.", "values": {"filled_shells": {"Cu 3d": {"electrons_per_atom": 9.5, "centre_eV": -2.8, "lower_mark_eV": -4.7, "upper_mark_eV": -1.4}, "Cr 3d": {"electrons_per_atom": 4.0, "centre_eV": -3.21, "lower_mark_eV": -7.2, "upper_mark_eV": -1.1}, "Ti 3d": {"electrons_per_atom": 1.9, "centre_eV": -5.78, "lower_mark_eV": -9.0, "upper_mark_eV": -3.0}, "P 3p": {"electrons_per_atom": 1.0, "centre_eV": -6.99, "lower_mark_eV": -8.2, "upper_mark_eV": -4.0}, "O 2p": {"electrons_per_atom": 5.0, "centre_eV": -4.74, "lower_mark_eV": -8.3, "upper_mark_eV": -2.2}}, "states_at_the_fermi_level_per_eV_per_atom": 0.3, "mean_states_per_eV_per_atom_in_ranges_from_the_fermi_level": {"−1.5 to 0 eV": 0.1, "−0.3 to 0 eV": 0.091, "0 to 0.3 eV": 0.094, "0 to 1.5 eV": 0.04}, "shares_at_the_fermi_level_percent": {"Cu 3d": 79, "O 2p": 15, "Ti 3d": 1, "P 3p": 1, "the rest": 4}, "states_at_the_fermi_level_per_eV_per_atom_of_its_element": {"Cu 3d": 4.22, "Cr 3d": 0.047, "Ti 3d": 0.039, "P 3p": 0.012, "O 2p": 0.065}}, "structure": {"cell": {"a": 8.404, "b": 8.523, "c": 8.526, "alpha": 60.26, "beta": 60.72, "gamma": 60.75}, "sites": [["Cu", "1a", 0, 0, 0], ["Cu", "1a", 0.4989, 0.4973, 0.506], ["Cr", "1a", 0.4187, 0.8614, 0.8622], ["Ti", "1a", 0.0682, 0.6466, 0.6454], ["Ti", "1a", 0.5702, 0.1471, 0.1442], ["Ti", "1a", 0.9252, 0.3605, 0.3587], ["P", "1a", 0.2402, 0.2488, 0.9643], ["P", "1a", 0.247, 0.9612, 0.5452], ["P", "1a", 0.2554, 0.5415, 0.2535], ["P", "1a", 0.7363, 0.4691, 0.7506], ["P", "1a", 0.7423, 0.0439, 0.4642], ["P", "1a", 0.752, 0.757, 0.0383], ["O", "1a", 0.0633, 0.3134, 0.1241], ["O", "1a", 0.067, 0.1211, 0.4983], ["O", "1a", 0.0757, 0.4904, 0.3216], ["O", "1a", 0.2212, 0.0837, 0.9547], ["O", "1a", 0.2295, 0.9491, 0.7375], ["O", "1a", 0.2364, 0.7314, 0.09], ["O", "1a", 0.2525, 0.4134, 0.7728], ["O", "1a", 0.2604, 0.7677, 0.5604], ["O", "1a", 0.2699, 0.5565, 0.4189], ["O", "1a", 0.4231, 0.1886, 0.0073], ["O", "1a", 0.4268, 0.0056, 0.3808], ["O", "1a", 0.435, 0.3796, 0.1941], ["O", "1a", 0.5575, 0.6283, 0.8029], ["O", "1a", 0.5613, 0.0114, 0.6233], ["O", "1a", 0.5687, 0.8118, 0.0058], ["O", "1a", 0.7304, 0.4419, 0.5869], ["O", "1a", 0.7386, 0.2393, 0.4354], ["O", "1a", 0.7502, 0.594, 0.231], ["O", "1a", 0.7522, 0.2768, 0.9168], ["O", "1a", 0.7592, 0.0563, 0.2695], ["O", "1a", 0.7712, 0.9244, 0.0481], ["O", "1a", 0.9214, 0.5108, 0.6876], ["O", "1a", 0.9252, 0.882, 0.5057], ["O", "1a", 0.9325, 0.6957, 0.8769]], "relaxed_in": "r²SCAN+U (U = 3 eV on Cu, 1 eV on Cr and 1.4 eV on Ti)", "starting_structure": "a calculated one from the Alexandria database"}, "ground_state": {"method": "r²SCAN+U", "program": "our DFT code", "energy_above_hull_meV_per_atom": 14, "magnetic_order": "ferrimagnetic", "kind_of_order_is_decided_in_this_method": false}, "notes_on_the_results": {"notes": ["Within 1.5 eV of the Fermi level the density of states, per eV and atom and averaged over about 0.1 eV, is highest (0.40) at the upper end of that range. Unaveraged, it is under 0.002, as in a gap or a very light band, from about +0.07 to +1.42 eV.", "The remaining notes are on the crystal's structure and ground state.", "The crystal's relaxation began in space group R3 with 36 atoms in the primitive cell, and didn't keep that symmetry.", "The magnetic order is undecided, since the lowest states are too close to rank with confidence.", "The electrons with a U may settle in several states, and this is the lowest that a search found in this cell.", "The ground state's Fermi level lies less than 0.1 eV above a gap of about 1.0 eV, with 1 electron between them for every 36 atoms, and less than 0.1 eV below a gap of about 1.4 eV, with 1 hole between them for every 36 atoms.", "The crystal comes out as a metal with its U, which suits insulators: a U favours moments, and an order of charges or orbitals that would open a gap can be missed."]}, "run_times": {"this_property": ["Our DFT code, r²SCAN+U single point with density of states (36 atoms, 5×5×5 k-mesh, 10×10×10 k-mesh for the density of states, spin-polarised): 22 min on 16 vCPUs (AMD EPYC)."]}}